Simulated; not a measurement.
{"formula": "La2CuMnSe5", "space_group": "Cmc2_1", "property": "relaxed structure and formation energy", "method": {"name": "r²SCAN", "program": "dft", "known_error": "On magnetic metals in our tests, it missed measured formation enthalpies by 0.08 eV per atom and volumes by 2% on average. Its competing phases and elements may have used any of our builds. Put on one zero, their energies agreed within 0.13 meV per atom in nine of ten, but about one magnetic run in fifty ended in another state."}, "notes": ["A learned potential took the relaxation's first steps, and DFT finished it. No distortion of lower symmetry was looked for, except any that an order of spins or orbitals brings, so the crystal may be unstable against one.", "The hull is built from a list of measured and predicted phases of these elements, in the same method. Most of those were relaxed by a learned potential and then loosely by DFT, which in a few left the potential's cell as it was.", "In our tests the cohesive energies of 22 transition metals missed by 0.4 eV per atom on average, and a compound carries its elements' errors in proportion.", "The states at the Fermi level are averaged over about 0.1 eV.", "A label such as La1 counts that element's sites, in the structure's order.", "Our list of phases has no other structure of this formula, so none was compared.", "Without a U, r²SCAN can turn an insulating sulfide or selenide with moments into a metal, as r²SCAN did GaV₄S₈ in our tests, though most such metals had no gap in HSE06 either.", "r²SCAN can give a metal moments that are too large, or that the real one lacks, and can choose the wrong order."], "values": {"formation_energy_eV_per_atom": -1.529, "energy_above_hull_meV_per_atom": 41, "cohesive_energy_eV_per_atom": 4.6, "band_gap_eV": 0.0, "states_at_fermi_level_per_eV_per_atom": 0.49, "unenhanced_sommerfeld_coefficient_mJ_per_K2_per_mol_of_atoms": 1.16, "density_g_per_cm3": 6.16, "volume_Å3_per_atom": 23.7, "magnetic_order": "ferromagnetic", "kind_of_order_is_decided_in_this_method": true, "net_moment_μB_per_formula_unit": 4.05, "dimensions_of_bonding": 3, "is_polar": true, "nearest_neighbours_Å": {"Cu–Se": 2.39, "Mn–Se": 2.59, "La–Se": 3.04}, "neighbours": {"La1 and La2": "8 Se at 3.04 to 3.39 Å", "Cu": "4 Se (3 at 2.39 and 1 at 2.49 Å) [CuSe₄ tetrahedron, angles 94 to 118°]", "Mn": "6 Se at 2.59 to 2.77 Å [MnSe₆ octahedron, angles 84 to 97°]", "Se1": "2 Cu at 2.39 Å, 1 Mn at 2.59 Å and 2 La at 3.33 and 3.39 Å", "Se2": "2 Mn at 2.72 Å (97° apart) and 3 La (2 at 3.05 and 1 at 3.07 Å)", "Se3": "1 Cu at 2.49 Å, 2 Mn at 2.77 Å and 3 La (2 at 3.15 and 1 at 3.19 Å)", "Se4": "1 Mn at 2.69 Å and 4 La (2 at 3.10 and 2 at 3.12 Å)", "Se5": "1 Cu at 2.39 Å and 4 La at 3.04 Å"}, "shortest_distances_of_other_pairs_Å": {"Cu–Mn": 3.16, "La–Mn": 3.71, "La–Cu": 3.76}, "lowest_mixture_of_other_formulas": [{"formula": "LaCuSe2", "space_group": "P2_1/c", "share_of_atoms": 0.421, "formation_energy_eV_per_atom": -1.544, "structure_is_from": "the Materials Project"}, {"formula": "La10Se19", "space_group": "P4_2/n", "share_of_atoms": 0.339, "formation_energy_eV_per_atom": -2.083, "structure_is_from": "the Materials Project"}, {"formula": "MnSe", "space_group": "F-43m", "share_of_atoms": 0.199, "formation_energy_eV_per_atom": -0.94, "structure_is_from": "the Materials Project"}, {"formula": "CuMn2Se4", "space_group": "Fd-3m", "share_of_atoms": 0.041, "formation_energy_eV_per_atom": -0.651, "structure_is_by_analogy": true}], "energy_above_that_mixture_meV_per_atom": 41}, "structure": {"cell": {"a": 4.086, "b": 17.574, "c": 11.88}, "sites": [["La", "4a", 0, 0.1151, 0], ["La", "4a", 0, 0.1266, 0.3854], ["Cu", "4a", 0, 0.4326, 0.2441], ["Mn", "4a", 0, 0.1977, 0.6791], ["Se", "4a", 0, 0.0521, 0.643], ["Se", "4a", 0, 0.2886, 0.0289], ["Se", "4a", 0, 0.3053, 0.3362], ["Se", "4a", 0, 0.3503, 0.6895], ["Se", "4a", 0, 0.5005, 0.4187]], "relaxed_in": "r²SCAN", "before_relaxation": {"source": "a calculated one from the Alexandria database", "space_group": "Cmc2_1", "cell": {"a": 4.089, "b": 17.607, "c": 11.817}, "sites": [["La", "4a", 0, 0.1153, 0], ["La", "4a", 0, 0.1253, 0.3889], ["Cu", "4a", 0, 0.4265, 0.2468], ["Mn", "4a", 0, 0.1974, 0.6815], ["Se", "4a", 0, 0.057, 0.6421], ["Se", "4a", 0, 0.2873, 0.034], ["Se", "4a", 0, 0.3007, 0.3405], ["Se", "4a", 0, 0.349, 0.6919], ["Se", "4a", 0, 0.4995, 0.4203]]}}, "notes_on_the_results": {"notes": ["Through its 8 Se, La1 shares faces with 3 La, edges with 3 La, 2 Cu and 3 Mn, and corners with 4 La, 2 Cu and 3 Mn. Through its 8 Se, La2 shares faces with 3 La and 1 Mn, edges with 3 La and 2 Mn, and corners with 4 La, 5 Cu and 2 Mn. Through its 4 Se, Cu shares edges with 2 La and 2 Mn, and corners with 7 La and 2 Cu (Cu–Se–Cu 118°). Through its 6 Se, Mn shares a face with 1 La, edges with 5 La, 2 Cu and 2 Mn, and corners with 5 La.", "The formation energy is relative to double hcp La, fcc Cu, antiferromagnetic δ-Mn (lower in r²SCAN than its usual form) and trigonal Se.", "The MnSe in the mixture lies 40 meV per atom below its usual form, which is in space group Fm-3m (COD 1541251)."]}, "run_times": {"relaxation_and_ground_state": ["The learned potential PET-OMat, first guess at the structure, which DFT may not use (18 atoms): 10 s on 4 vCPUs (AMD EPYC).", "r²SCAN single point (18 atoms, 24 k-points, spin-polarised): 42 s on 4 vCPUs (AMD EPYC).", "r²SCAN single point, 16 runs (spin-polarised): from 19 s (18 atoms, 120 k-points, light settings) to 9.0 min (72 atoms, 80 k-points) on 16 vCPUs, summing to 27 min.", "r²SCAN relaxation, 4 runs (spin-polarised): from 88 s (18 atoms, 120 k-points, 7 steps) to 18 min (72 atoms, 40 k-points, 9 steps) on 16 vCPUs (AMD EPYC), summing to 25 min.", "r²SCAN single point with band energies, 3 runs (18 atoms, 320 k-points, spin-polarised): from 82 s (bands at 8 k-points) to 2.6 min (bands at 118 k-points) on 16 vCPUs (AMD EPYC), summing to 5.4 min.", "Together these used 15 vCPU-hours."]}}